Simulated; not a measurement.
{"formula": "VPd6Au3", "space_group": "P2_1/m", "property": "orbital make-up of the electronic states", "method": {"name": "r²SCAN, with Löwdin's projections of the states", "program": "our DFT code", "known_error": "In our tests on 61 crystals, our DFT code and VASP agreed within 0.05 eV on a centre and 1 point on a share nine times in ten, but another choice of orbitals often changes a share by 10 to 60% of itself, and typically moves a centre by 0.1 eV, or by 0.3 for an early metal's d and 0.7 for a metal's p."}, "notes": ["Our DFT code projects the states on free atoms' orbitals, made orthogonal by Löwdin's method, and our own script averages over energy, so counts and shares are approximate.", "A shell's centre is the mean energy of the middle 80% of its filled states, over all its element's atoms, and its marks are the means around their 10% and 90% points. Its count includes its share of the bonds, so a formally empty shell has one too.", "Energies are from the Fermi level, and states are counted down to −12 eV, or −17 for V 3d. A shell may have gaps between its marks, so its centre is a mean and needn't be a level. Weight in a distant band can pull a mark far out, and the centre too.", "Densities of states are of both spins, and are converged to about 5%, except beside narrow peaks and in dips. Those at the Fermi level are averaged over about 0.1 eV, so beside a steep edge they take in its tail.", "The rest of the states lies in shells that aren't named, such as most elements' outer s, or in no orbital, as between the atoms. Most metals' empty p shells aren't projected on, so their neighbours' counts and shares take in part of that weight.", "These states are calculated without spin–orbit coupling, which would split Au 5d.", "The remaining notes are on the crystal's structure and ground state.", "r²SCAN can give a metal moments that are too large, or that the real one lacks, and can choose the wrong order."], "caution": "The crystal's structure or ground state is in some doubt; see the notes after the results.", "values": {"filled_shells": {"V 3d": {"electrons_per_atom": 3.6, "centre_eV": -2.14, "lower_mark_eV": -4.5, "upper_mark_eV": -0.2}, "Pd 4d": {"electrons_per_atom": 9.3, "centre_eV": -2.65, "lower_mark_eV": -4.9, "upper_mark_eV": -0.8}, "Au 5d": {"electrons_per_atom": 9.7, "centre_eV": -4.12, "lower_mark_eV": -5.8, "upper_mark_eV": -1.6}}, "states_at_the_fermi_level_per_eV_per_atom": 0.64, "mean_states_per_eV_per_atom_in_ranges_from_the_fermi_level": {"−1.5 to 0 eV": 1.29, "−0.3 to 0 eV": 0.81, "0 to 0.3 eV": 0.59, "0 to 1.5 eV": 0.53}, "shares_at_the_fermi_level_percent": {"Pd 4d": 48, "V 3d": 27, "Au 5d": 7, "the rest": 18}, "states_at_the_fermi_level_per_eV_per_atom_of_its_element": {"V 3d": 1.73, "Pd 4d": 0.51, "Au 5d": 0.15}}, "structure": {"cell": {"a": 8.752, "b": 4.004, "c": 8.875, "beta": 91.25}, "sites": [["V", "2e", 0.0549, 0.25, 0.3901], ["Pd", "2e", 0.134, 0.25, 0.6841], ["Pd", "2e", 0.3378, 0.25, 0.3045], ["Pd", "2e", 0.5533, 0.25, 0.8992], ["Pd", "2e", 0.772, 0.25, 0.5036], ["Pd", "2e", 0.8532, 0.25, 0.7965], ["Pd", "2e", 0.9517, 0.25, 0.1078], ["Au", "2e", 0.2469, 0.25, 0.999], ["Au", "2e", 0.4502, 0.25, 0.5992], ["Au", "2e", 0.6511, 0.25, 0.2041]], "relaxed_in": "r²SCAN", "starting_structure": "a calculated one from the Alexandria database"}, "ground_state": {"method": "r²SCAN", "program": "our DFT code", "energy_above_hull_meV_per_atom": 13, "magnetic_order": "ferromagnetic", "kind_of_order_is_decided_in_this_method": false}, "notes_on_the_results": {"notes": ["Within 1.5 eV of the Fermi level the density of states, per eV and atom and averaged over about 0.1 eV, is highest (1.80) at the lower end of that range. Within 1.5 eV of the Fermi level it is lowest (0.45) at +1.25 eV.", "The remaining notes are on the crystal's structure and ground state.", "The magnetic order is undecided, since an order that lay near or below parallel spins in rougher runs has no final run on this structure."]}, "run_times": {"this_property": ["Our DFT code, r²SCAN single point with density of states (40 atoms, 80 k-points, 8×8×8 k-mesh for the density of states, spin-polarised): 30 min on 16 vCPUs (Intel Xeon)."]}}